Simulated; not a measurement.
{"formula": "MnSn", "space_group": "P6/mmm", "property": "Bader charges", "method": {"name": "r²SCAN, with Bader's analysis of the density", "program": "our DFT code", "known_error": "In our tests on over 100 crystals, our DFT code's and VASP's mean charges of an element differed by 0.01 e in the median, and by about 0.3 e at most, in perchlorates, where our DFT code's match a calculation with all the electrons."}, "notes": ["Sites are numbered by element in the order of the structure's list, and are given only where an element's atoms differ by 0.05 e or more.", "A range is over the atoms of one site, which the magnetic order or its distortion makes unlike.", "A Bader charge is not an oxidation state: in a salt it's usually smaller, and in an alloy it also counts how the atoms share the space.", "Our own script averages the atoms' charges, and gives any maximum of the density on a bond between two like atoms of a non-metal or metalloid to those atoms.", "Electrons between the atoms, as in an electride, count as an atom's unless the density has a maximum there.", "The values leave out spin–orbit coupling.", "The remaining notes are on the crystal's structure and ground state.", "r²SCAN puts grey tin, the reference for Sn, about 0.1 eV per atom too far below white tin, the metal (against the real difference in Mehl et al., arXiv:2010.07168). So a metal's formation energy can be about 0.1 eV too high for each Sn atom, as our fit to measured intermetallics also finds, with a wide scatter. That changes its energy above the hull only where elemental Sn is a competing phase.", "r²SCAN can give a metal moments that are too large, or that the real one lacks, and can choose the wrong order.", "r²SCAN's large moments on Mn made several metals' volumes over 5% too large in our tests."], "caution": "The crystal's structure or ground state is in some doubt; see the notes after the results.", "structure": {"cell": {"a": 5.524, "c": 4.559}, "sites": [["Mn", "3f", 0.5, 0, 0], ["Sn", "1a", 0, 0, 0], ["Sn", "2d", "1/3", "2/3", 0.5]], "relaxed_in": "r²SCAN", "starting_structure": "a calculated one from the Open Quantum Materials Database"}, "values": {"mean_charges_e": {"Mn": 0.28, "Sn": -0.28}, "charges_of_unlike_sites_e": {"Sn1": -0.26, "Sn2": {"from": -0.31, "to": -0.25}}, "mean_basin_volumes_Å3": {"Mn": 13.7, "Sn": 26.5}}, "ground_state": {"method": "r²SCAN", "program": "our DFT code", "energy_above_hull_meV_per_atom": 10, "magnetic_order": "antiferromagnetic"}, "notes_on_the_results": {"notes": ["The remaining notes are on the crystal's structure and ground state.", "In its magnetic order, a distortion strains the crystal by up to 0.3% and shifts atoms by up to 0.05 Å, which is averaged out in the structure that is given."]}, "run_times": {"this_property": ["Our DFT code, r²SCAN single point with Bader charges (12 atoms, 378 k-points, spin-polarised): 72 s on 16 vCPUs (AMD EPYC)."]}}